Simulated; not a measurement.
{"formula": "Tl3TbBi2Se6", "space_group": "C2/m", "property": "refractive index and optical absorption", "method": {"name": "r²SCAN+rVV10 by independent particles, moved to HSE06's gap, without excitons, local fields, phonons or spin–orbit coupling", "program": "our DFT code", "known_error": "We have no test with 4f electrons held in the core, and in our tests on 54 other crystals with direct gaps over 1.2 eV, it missed the refractive index measured below the gap by 3% on average."}, "notes": ["Coordinates of k are in the reciprocal axes of the conventional cell.", "The remaining notes are on the crystal's structure and ground state.", "Tb is calculated as trivalent, with its 4f electrons held in the core, so their moment and levels are left out. Its PAW file is pslibrary's, regenerated with an added f projector that was set by agreement with VASP.", "Without spin–orbit coupling, the gap in r²SCAN+rVV10 of a compound of Pb, Bi or Po can be far wider than the real one, as it is in PbTe and Bi₂Te₃.", "With spin–orbit coupling a gap in r²SCAN+rVV10 is usually too narrow, so it needn't be nearer the real one than the gap without.", "The ground state's values with spin–orbit coupling are our DFT code's without it, plus the changes that VASP finds in r²SCAN, since our DFT code can't add it with our PAW files that hold 4f electrons in the core."], "caution": "Some of these results are doubtful; see the notes after them.", "structure": {"cell": {"a": 7.31, "b": 12.659, "c": 7.971, "beta": 107.8}, "sites": [["Tl", "2a", 0, 0, 0], ["Tl", "4g", 0, 0.3328, 0], ["Tb", "2d", 0, 0.5, 0.5], ["Bi", "4h", 0, 0.1665, 0.5], ["Se", "4i", 0.2442, 0, 0.7135], ["Se", "8j", 0.2348, 0.3365, 0.7138]], "relaxed_in": "r²SCAN+rVV10", "starting_structure": "a calculated one from the Alexandria database"}, "values": {"refractive_index_at_long_wavelengths": 3.47, "electronic_permittivity": 12.0, "refractive_index_at_589_nm": 4.56, "refractive_index_at_589_nm_by_polarisation": {"along b": 4.48, "nearly perpendicular to the bc plane": 4.5, "at 3° from c": 4.7}, "birefringence_at_long_wavelengths": 0.07, "birefringence_at_589_nm": 0.218, "abbe_number": null, "onset_of_direct_absorption_at_1_per_μm_eV": 1.87, "onset_above_band_gap_eV": 0.67, "onset_of_direct_absorption_at_10_per_μm_eV": 2.21, "direct_absorption_at_589_nm_per_μm": 7.7, "efficiency_of_an_ideal_solar_cell_0.5_μm_thick_by_direct_absorption_percent": 14.7}, "ground_state": {"method": "r²SCAN+rVV10", "program": "our DFT code", "energy_above_hull_meV_per_atom": 3, "magnetic_order_without_4f_moments": "none"}, "notes_on_the_results": {"notes": ["Every transition is moved up by 0.24 eV, which makes the least direct gap 1.62 eV, as in HSE06. The band gap in HSE06 is 1.20 eV, and without phonons nothing is absorbed between the two.", "The transition across r²SCAN+rVV10's least direct gap, at the zone-boundary point k = (0, 1, 0), is forbidden or nearly so: its Kane energy 2|p|²/m is under 0.01 eV. The first transition at that point whose mean Kane energy is 1 eV or more lies 0.25 eV higher.", "Some polarisation reaches 1 per μm at 1.84 eV, and at 1.94 eV all of them do, a spread of 0.10 eV. The first polarisation lies at 51° from c and the last along b, 90° apart.", "Up to 9 eV, the mean ε₂, smoothed by 0.1 eV, has a peak of 28 at 3.3 eV.", "Light of 589 nm lies above the direct gap, so the index there is the real part of a complex one, which we haven't tested and which can change fast with the wavelength. The mean index rises by 0.7787 from 656 to 486 nm, for an Abbe number of 4.6, which doesn't count, since the crystal absorbs at or near those wavelengths.", "Sunlight (AM1.5G) offers 40.0 mA/cm² above the band gap of 1.20 eV, of which a film 500 nm thick on a mirror, with no reflection at its front, absorbs 18.1 by direct transitions. With only the radiative loss of a perfect absorber with that gap, a film's efficiency would be 14.7%. With so indirect a gap a real film also absorbs with a phonon's help, as silicon does, and could be far more efficient.", "With Tl and Bi, spin–orbit coupling could lower the edge by anything from almost nothing to about 1.2 eV, and no value from this spectrum is corrected for that. If p, d or f levels of Tl and Bi form a band edge, spin–orbit coupling mixes them, which can brighten a weak or forbidden transition, though not one that parity forbids, and can shrink the spread between polarisations. The 4f electrons of Tb are held in the core, so every transition from or to them is missing, and the real crystal can absorb light below these onsets.", "Spin–orbit coupling, which is left out, may take much of so narrow a gap or invert it, which would make this spectrum's edge false.", "The onsets share the error of HSE06's gap. We have no test on a narrow gap among heavy atoms with 4f electrons in the core, and in our tests on 56 compounds of Tl, Pb or Bi, HSE06 without spin–orbit coupling missed the measured gap by 0.5 eV on average, and was usually too wide.", "The remaining notes are on the crystal's structure and ground state.", "The ground state's band edges weren't searched for again with spin–orbit coupling, so its gap with that may be too wide."]}, "run_times": {"this_property": ["Our DFT code, HSE06 single point with band energies (12 atoms, 45 k-points, bands at 6 k-points): 4.5 min on 16 vCPUs (Intel Xeon).", "Our DFT code, r²SCAN+rVV10 single point with independent-particle optics (12 atoms, 48 k-points, 156 bands, k·p interpolation between the k-points): 3.2 min on 4 vCPUs (Intel Xeon).", "Our DFT code, r²SCAN+rVV10 single point with independent-particle optics (12 atoms, 48 k-points, 1 k-point for the optics, 25 empty bands): 74 s on 4 vCPUs (Intel Xeon).", "Together these used 91 vCPU-minutes."]}}